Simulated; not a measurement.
{"formula": "Rb8AuI4Br3", "space_group": "R-3m", "property": "Bader charges", "method": {"name": "r²SCAN+rVV10, with Bader's analysis of the density", "program": "our DFT code", "known_error": "In our tests on over 100 crystals, our DFT code's and VASP's mean charges of an element differed by 0.01 e in the median, and by about 0.3 e at most, in perchlorates, where our DFT code's match a calculation with all the electrons."}, "notes": ["A Bader charge is not an oxidation state: in a salt it's usually smaller, and in an alloy it also counts how the atoms share the space.", "Our own script averages the atoms' charges, and gives any maximum of the density on a bond between two like atoms of a non-metal or metalloid to those atoms.", "The values leave out spin–orbit coupling.", "The remaining notes are on the crystal's structure and ground state.", "In our tests on compounds of Rh, Ir, Pd, Pt or Au with oxygen or a halogen, the gap in r²SCAN+rVV10 was typically 30 to 50% narrower than HSE06's, which may itself be too wide.", "With spin–orbit coupling a gap in r²SCAN+rVV10 is usually too narrow, so it needn't be nearer the real one than the gap without."], "structure": {"cell": {"a": 10.007, "c": 24.495}, "sites": [["Rb", "6c", 0, 0, 0.256], ["Rb", "18h", 0.1661, 0.8339, 0.5891], ["Au", "3a", 0, 0, 0], ["I", "3b", 0, 0, 0.5], ["I", "9d", 0.5, 0, 0.5], ["Br", "9e", 0.5, 0, 0]], "relaxed_in": "r²SCAN+rVV10", "starting_structure": "a calculated one from the Alexandria database"}, "values": {"mean_charges_e": {"Rb": 0.82, "Au": -0.8, "I": -0.81, "Br": -0.84}, "mean_basin_volumes_Å3": {"Rb": 30.2, "Au": 54.0, "I": 62.8, "Br": 50.2}}, "ground_state": {"method": "r²SCAN+rVV10", "program": "our DFT code", "energy_above_hull_meV_per_atom": 20, "magnetic_order": "none"}, "run_times": {"this_property": ["Our DFT code, r²SCAN+rVV10 single point with Bader charges (16 atoms, 4×4×4 k-mesh): 65 s on 4 vCPUs (Intel Xeon)."]}}